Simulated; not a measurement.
{"formula": "DyPt4In", "space_group": "F-43m", "property": "electric field gradients and quadrupole couplings", "method": {"name": "r²SCAN", "program": "our DFT code", "known_error": "These runs use's own PAW data, which differ from the ground state's."}, "notes": ["The gradients are for atoms at rest. Vzz is the tensor's principal value of largest size.", "Spin–orbit coupling is left out, which can move the gradients at and beside Pt and In. In our tests it moved some heavy elements' by next to nothing, and Bi's in Bi₂Se₃ by over half.", "We haven't compared a gradient at Pt with measurement, so the known error doesn't cover it.", "In our tests on five metals of lanthanides with 4f in the core, each relaxed in both codes, our DFT code's and VASP's gradients at atoms other than the lanthanide and Pt differed by up to a quarter, and small ones and their asymmetries by more.", "The remaining notes are on the crystal's structure and ground state.", "Dy is calculated as trivalent, with its 4f electrons held in the core, so their moment and levels are left out. Its PAW file is pslibrary's, regenerated with an added f projector that was set by agreement with VASP.", "The ground state's values with spin–orbit coupling are our DFT code's without it, plus the changes that VASP finds in r²SCAN, since our DFT code can't add it with our PAW files that hold 4f electrons in the core."], "structure": {"cell": {"a": 7.579}, "sites": [["Dy", "4a", 0, 0, 0], ["Pt", "16e", 0.6246, 0.6246, 0.6246], ["In", "4c", 0.25, 0.25, 0.25]], "relaxed_in": "r²SCAN", "starting_structure": "a calculated one from the Materials Project"}, "values": {"sites": {"Dy": {"Vzz_1e21_V_per_m2": 0.0}, "Pt": {"Vzz_1e21_V_per_m2": -31.2, "asymmetry": 0.0, "Vzz_axis": "along ⟨111⟩"}, "In": {"Vzz_1e21_V_per_m2": 0.0}}}, "ground_state": {"method": "r²SCAN", "program": "our DFT code", "energy_above_hull_meV_per_atom": 65, "magnetic_order_without_4f_moments": "none"}, "notes_on_the_results": {"notes": ["Among the atoms of Pt, Vzz lies along 4 different directions.", "By Löwdin's projections in our DFT code, Pt's d orbitals hold 8.98 electrons, and dxy + dx²−y² − (dxz + dyz)/2 − dz² is +0.12, with z along the axis of Vzz. These counts move charge from anions to cations, so they compare only between sites with like neighbours, and to about 0.03 electron. A positive imbalance makes Vzz more positive, but uneven p orbitals, which aren't counted, often outweigh it.", "The gradient at Pt is what is left of large parts that cancel."]}, "run_times": {"this_property": ["Our DFT code, r²SCAN single point with electric field gradients (6 atoms, 15×15×15 k-mesh): 1.7 min on 4 vCPUs (Intel Xeon).", "Our DFT code, r²SCAN single point with electric field gradients on a coarser k-mesh as a check (6 atoms, 12×12×12 k-mesh): 24 s on 4 vCPUs (Intel Xeon).", "Our DFT code, r²SCAN single point (6 atoms, 9×9×9 k-mesh): 12 s on 4 vCPUs (AMD EPYC).", "Together these used 9.2 vCPU-minutes."]}}